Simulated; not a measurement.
{"formula": "Ni2Pd3Pt", "space_group": "C2/m", "property": "magnetic moments under pressure", "method": {"name": "r²SCAN, from cells of slightly less and more volume with the shape and atoms relaxed, at 0 K", "program": "dft", "known_error": "In our tests of r²SCAN on three strongly magnetic metals, the net moment's fall with pressure was within 12% of the measured one in two of them, but three times too small in YFe₂, and in 29 crystals whose d ln m/d ln V was 1 or more, another meta-GGA found no magnetic order in half, and typically differed by a factor of two in the rest."}, "notes": ["The values leave out spin–orbit coupling.", "The remaining notes are on the crystal's structure and ground state.", "r²SCAN can give a metal moments that are too large, or that the real one lacks, and can choose the wrong order."], "values": {"log_moment_slope_with_log_volume": 0.34, "hydrostatic_bulk_modulus_GPa": 188}, "structure": {"cell": {"a": 11.472, "b": 3.824, "c": 8.417, "beta": 116.41}, "sites": [["Ni", "4i", 0.0417, 0, 0.3831], ["Ni", "4i", 0.2854, 0, 0.6208], ["Pd", "4i", 0.126, 0, 0.138], ["Pd", "4i", 0.2069, 0, 0.8678], ["Pd", "4i", 0.4639, 0, 0.1391], ["Pt", "4i", 0.3735, 0, 0.3928]], "relaxed_in": "r²SCAN", "starting_structure": "a calculated one from the Alexandria database"}, "ground_state": {"method": "r²SCAN", "program": "dft", "energy_above_hull_meV_per_atom": 19, "magnetic_order": "ferromagnetic"}, "notes_on_the_results": {"notes": ["With 2% less and more volume (steps of 0.02 in ln V), and the shape and atoms relaxed, in the same magnetic order, the pressure changes by +3.97 and −3.56 GPa, which is a bulk modulus of 188 GPa. Each 1% of volume changes a by 0.33%, b by 0.38% and c by 0.30%, and the angles too.", "The integral of the spin density's size, which is 0.59 μB per atom, changes by −0.65% when squeezed and by +0.71% when stretched, so d ln m/d ln V is 0.34. The net moment changes by −0.018 and +0.021 μB per formula unit."]}, "run_times": {"this_property": ["r²SCAN relaxation in a fixed cell, 7 runs (12 atoms, 525 k-points, spin-polarised): from 40 s (1 step) to 3.3 min (3 steps) on 16 vCPUs, summing to 11 min."]}}